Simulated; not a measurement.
{"formula": "K2ZrTeO6", "space_group": "Fm-3m", "property": "band gap under pressure", "method": {"name": "r²SCAN, from cells of slightly less and more volume with the shape and atoms relaxed, at 0 K", "program": "dft", "known_error": "In our tests of r²SCAN on nine mostly stiff crystals without moments, the gap's dE/d ln V was on average 1.0 eV from the measured one and its dE/dP 7 meV per GPa, though a soft crystal's error per GPa can be many times that."}, "notes": ["The slopes leave out spin–orbit coupling, which can change them.", "The remaining notes are on the crystal's structure and ground state.", "The gap in r²SCAN is typically 20 to 30% too narrow, by our tests."], "structure": {"cell": {"a": 8.041}, "sites": [["K", "8c", 0.25, 0.25, 0.25], ["Zr", "4a", 0, 0, 0], ["Te", "4b", 0.5, 0.5, 0.5], ["O", "24e", 0.2603, 0, 0]], "relaxed_in": "r²SCAN", "starting_structure": "a calculated one from the Open Quantum Materials Database"}, "values": {"gap_slope_with_pressure_meV_per_GPa": 63.7, "gap_slope_with_log_volume_eV": -10.8, "least_direct_gap_slope_with_log_volume_eV": -10.9, "hydrostatic_bulk_modulus_GPa": 169}, "ground_state": {"method": "r²SCAN", "program": "dft", "energy_above_hull_meV_per_atom": 0, "band_gap_eV": 3.06, "band_gap_with_spin_orbit_eV": 3.06, "magnetic_order": "none"}, "notes_on_the_results": {"notes": ["With 2% less and more volume (steps of 0.02 in ln V), and the shape and atoms relaxed, the pressure changes by +3.54 and −3.22 GPa, which is a bulk modulus of 169 GPa.", "The r²SCAN gap changes by +219 meV when squeezed and by −212 meV when stretched, so dE/d ln V is −10.77 eV and dE/dP is 63.7 meV per GPa.", "The least direct gap changes by +220 meV when squeezed and by −214 meV when stretched, so its dE/d ln V is −10.85 eV and its dE/dP is 64.2 meV per GPa."]}, "run_times": {"this_property": ["r²SCAN relaxation in a fixed cell, 3 runs (10 atoms, 7×7×7 k-mesh): from 12 s (1 step) to 18 s (3 steps) on 4 vCPUs (Intel Xeon), summing to 47 s.", "r²SCAN single point with band energies, 3 runs (10 atoms, 4×4×4 k-mesh, bands at 23 k-points): 8 s each on 4 vCPUs (Intel Xeon), summing to 24 s.", "Together these used 4.7 vCPU-minutes."]}}